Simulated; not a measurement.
{"stack_from_the_bottom_up": "TaSi2(0001) | about 7.5 O atoms per nm² | TaSi2(0001)", "subject": "The electrical resistance and the adhesion of a join that holds foreign atoms, such as an etch, a precursor or the air leaves, as at the floor of a via in a chip's wiring.", "series": ["Conductors on both sides of about 7.5 O atoms per nm² (what changes is the conductor)", "O between two crystals of TaSi2(0001) (what changes is its amount)", "About 7.5 foreign atoms per nm² between two crystals of TaSi2(0001) (what changes is their element)"], "method": {"structure": "Plane-wave PAW r²SCAN in our DFT code, at 0 K, with a smooth cutoff centred on 540 eV and no spin–orbit coupling. The slab has 91 atoms and 59 Å², with vacuum beyond it and a dipole correction. Its crystals share one plane lattice, at which each bulk was relaxed along the normal. Each lead's outer planes keep that bulk's spacing, and the upper ones move as one block. The rest was relaxed with 12 k-points in the plane and 0.2 eV of Gaussian smearing, without spin.", "search": "The learned potentials PET-MAD-XS and PET-MAD proposed forms, in 1,530 relaxations and short anneals. Those varied each crystal's translation and twin, the foreign atoms' places, those of a compound's unlike atoms, and the number of each lead's atoms at its face (by whole formula units), which come from or go to its bulk. The first, independent searches ended 0.00, 0.06, 0.14 and 0.22 J/m² over PET-MAD's lowest, and others went on from their forms, so a lower one may well exist. r²SCAN relaxed 12 forms, and the lowest that kept both leads' crystals whole is given, whose start PET-MAD had put 0.08 J/m² over its own. The faces, their orientation and the repeat were chosen, and the foreign atoms were kept at the join and from forming a gas's molecules, so their loss wasn't tried.", "resistance": "Landauer transmission at zero bias between two semi-infinite perfect crystals, from plane-wave PAW DFT in our DFT code, in r²SCAN, PBEsol, LAK (the meta-GGA of Lebeda, Aschebrock and Kümmel) and PBEsol+SOC (with spin–orbit coupling), all on one structure. The junction's potential comes from a slab of 253 atoms, with about 15 Å or more of each crystal, k-points that span 38 Å or more, a Gaussian smearing of 0.1 eV and no search for lower electronic states. Each crystal's potential comes from a bulk run of its own. The plane waves fade out smoothly around 540 eV in r²SCAN, 510 eV in PBEsol, 570 eV in LAK and 510 eV in PBEsol+SOC. The conductance per area, G, is averaged over the electrons' energies at 300 K, with the atoms at rest, and is summed over 100 inequivalent k-points in r²SCAN, on a fixed mesh of 14×14. With G₁ and G₂ the perfect crystals' ballistic conductances, the specific resistance is 1/G − (1/G₁ + 1/G₂)/2, a formula that takes the arriving electrons' directions to be randomised. 1 fΩ m² is 10⁻¹⁵ Ω m².", "adhesion": "The work of separation is the least that was found for a cut at the join, with the foreign atoms free to take any place on either face, so a fast crack may need more. The leads' atoms only relax after each such move, though that can rebuild a face. None comes from or goes to the bulk on parting, so the faces keep any vacancies of the join. The potentials relaxed 872 partings, and r²SCAN their best 6. Those came from two independent searches, whose works differed by 0.17 J/m² (8.3%). They tried other places for the foreign atoms only in cuts that ran among them or within about a plane of the nearest, though then from any depth, and only relaxed the other cuts. Each half keeps the stack's plane lattice, and was shaken and relaxed by r²SCAN, with no other search for reconstructions. The energies are single points with 28 k-points and 0.15 eV of smearing, extrapolated to none, each with a search for lower electronic states, which tries other magnetic orders in r²SCAN only. PBEsol and RPBE use r²SCAN's structures, scaled evenly to their own mean volume of the two leads."}, "checks_and_errors": {"resistance": "This method missed its lab check. On sharp joins of 27 pairs of elemental metals, the main method differed from the resistances measured in cold, mostly sputtered multilayers by a factor of 1.8 on average, with 16 too high, and several off by over threefold. A magnet counted by a quarter of the sum of its two spins' resistances. Without the 4 pairs that mix most in those samples the mean factor was 1.6. Where two pairs' measurements differ by over 75%, it ordered them rightly 83% of the time. Through a layer of h-BN it was many orders of magnitude under the one measurement, whose transferred sheet may not have been in clean contact. We found no usable measurement for a conducting liner, a residue or a compound's join. As a second code, SIESTA with TBtrans repeated 88 of our smaller junctions in PBEsol, on the same structures and by the same formula. Of those, 53 had a liner or residue, and 81 were drawn at random. It gave no result on 2 more. It hadn't finished 2 more. Our DFT code's whole resistance differed from SIESTA's by a median 1.9%, and by at most 17%.", "adhesion": "Works of adhesion missed our lab check, on 12 similar pairs, nearly all with Cu. Clean cells at 0 K differed from the measurements, most of which were made hot, by 99% of their size on average (10 too high).", "our_tests_of_these_stacks": "In 12 stacks, longer leads with refined k-points moved the resistance by under 4%, but by 9% through graphene. In eight, denser k-points moved the work by under 1%. The structure is far less sure. Nearly tied forms have differed twofold in resistance. In ten such joins a repeat of 1.6 to 2 times the area, with nearly the same amount, changed the resistance by a median 11% and by up to 33%. It changed the work by a median 11% and by up to 43%, except that the weakest join's doubled. Those changes include any misses of the searches. In 12 drawn at random, a search of twice the effort from another seed ended over 0.01 J/m² lower twice and higher twice, by up to 0.09 J/m² (about 4% of a typical work). ", "limits": "A join with foreign atoms is in the lowest form that was found with the conductors' faces free to rearrange, and not as a process would leave it. Leads of one conductor are aligned or twinned, so their clean join has no ordinary grain boundary and little or no resistance, whereas two conductors' has its own. The repeat is too small for wide islands. Semilocal functionals can make an oxide or a halide conduct too well."}, "layers_in_r²SCAN": {"lower TaSi2": {"crystal": "C40", "surface_cells": 3, "principal_strains_in_the_plane_percent": [0.0, 0.0], "strain_along_the_normal_percent": 0.0}, "O": {"atoms": {"O": 4}, "atoms_per_nm2": 6.7, "range_of_their_heights_A": 1.51}, "upper TaSi2": {"crystal": "C40", "surface_cells": 3, "principal_strains_in_the_plane_percent": [0.0, 0.0], "strain_along_the_normal_percent": 0.0, "least_angle_between_its_closest_rows_and_those_of_the_crystal_below_deg": 0}, "the_conductor's_atoms_at_the_join_beyond_two_perfect_faces": -3}, "resistance": {"by_method": {"r²SCAN": {"specific_resistance_fOhm_m2": 6.57, "conductance_per_fOhm_m2": 0.1052, "perfect_crystal's_ballistic_conductance_per_fOhm_m2": 0.34, "percent_of_channels_reflected": 69.1, "change_in_the_resistance_on_every_other_k_point_percent": -2.6}, "PBEsol": {"specific_resistance_fOhm_m2": 6.18, "conductance_per_fOhm_m2": 0.1104, "perfect_crystal's_ballistic_conductance_per_fOhm_m2": 0.347, "percent_of_channels_reflected": 68.2, "change_in_the_resistance_on_every_other_k_point_percent": -0.6}, "LAK": {"specific_resistance_fOhm_m2": 6.8, "conductance_per_fOhm_m2": 0.1024, "perfect_crystal's_ballistic_conductance_per_fOhm_m2": 0.337, "percent_of_channels_reflected": 69.6, "change_in_the_resistance_on_every_other_k_point_percent": -3.8}, "PBEsol+SOC": {"specific_resistance_fOhm_m2": 6.05, "conductance_per_fOhm_m2": 0.1111, "perfect_crystal's_ballistic_conductance_per_fOhm_m2": 0.339, "percent_of_channels_reflected": 67.2, "change_in_the_resistance_on_every_other_k_point_percent": 0.1}}, "range_across_methods_as_percent_of_their_mean": 11.7, "what_it_adds_to_a_via_of_10_by_10_nm_in_r²SCAN_ohm": 65.7}, "adhesion": {"the weakest cut": {"work_of_separation_J_m2": {"r²SCAN": 1.99, "PBEsol": 2.23, "RPBE": 1.41}, "O_atoms_on_each_half": {"lower": 0, "upper": 4}, "outer_layers_of_each_relaxed_half_ending_at_its_face": {"lower": "6 Si + 3 Ta / 6 Si + 3 Ta", "upper": "6 Si + 3 Ta / 4 O + 4 Si + 2 Ta (over 1.6 Å)"}, "work_functions_of_the_parted_faces_in_r²SCAN_eV": {"lower half": 4.18, "upper half": 5.03}}}, "with_copper_for_comparison": {"Cu(111) | about 7.5 O atoms per nm² | Cu(111)": {"specific_resistance_fOhm_m2": {"r²SCAN": 1.27, "PBEsol": 1.19, "LAK": 1.32}, "work_of_separation_J_m2": {"r²SCAN": 1.55, "PBEsol": 1.49, "RPBE": 0.67}}}, "bonds_and_charges_in_r²SCAN": {"O": {"its_atoms": {"O": {"atoms": 4, "mean_bader_charge_e": -1.55}}, "their_neighbours": {"O-O": {"shortest_A": 2.43}, "O-Si": {"shortest_A": 1.7, "within_2.12_A": {"for_each_atom": 1.5, "mean_A": 1.72}}, "O-Ta": {"shortest_A": 2.01, "within_2.53_A": {"for_each_atom": 1.5, "mean_A": 2.15}}}, "the_leads'_atoms_within_its_range_of_heights": {"Si": {"atoms": 4, "mean_bader_charge_e": 0.28}, "Ta": {"atoms": 2, "mean_bader_charge_e": 1.24}}, "the_leads'_atoms_that_it_touches_beyond_that_range": {"Si": {"atoms": 2, "mean_bader_charge_e": 0.33}, "Ta": {"atoms": 4, "mean_bader_charge_e": 1.14}}}, "the leads' deeper relaxed planes": {"lower TaSi2": {"Si": {"atoms": 10, "mean_bader_charge_e": -0.46}, "Ta": {"atoms": 4, "mean_bader_charge_e": 0.93}}, "upper TaSi2": {"Ta": {"atoms": 6, "mean_bader_charge_e": 0.94}, "Si": {"atoms": 12, "mean_bader_charge_e": -0.46}}}, "net_bader_charge_e_per_nm2": {"O": -10.5}}, "notes": ["From the bottom up, the repeat's layers of atoms around the O are 6 Si + 3 Ta / 6 Si + 3 Ta / 2 O / 4 Si + 2 O + 2 Ta (over 0.6 Å) / 6 Si + 3 Ta / 6 Si + 3 Ta, with 2.2, 1.3, 1.1, 2.2 and 2.2 Å between their mean heights. The plane there that the fewest bonds between the leads' atoms cross has 51% as many as in the lower crystal, counting a bond as fading from 2.68 to 2.99 Å.", "On parting, 3 Si + 1 Ta of the leads moved by over 1 Å (up to 3.7), and the work includes whatever that rebuilding gains."], "structure": {"about": "The relaxed slab. Its first 18 atoms and its next 18 are perfect crystal, which the lower and the upper lead continue.", "cell_A": [[8.2734, 0.0, 0.0], [-4.1367, 7.1649, 0.0], [0.0, 0.0, 36.0]], "atoms_A": [["Si", 1.413, 0.059, 8.686], ["Si", 1.413, 4.836, 8.686], ["Si", 5.55, 2.447, 8.686], ["Si", 2.724, 7.106, 8.686], ["Si", -1.413, 4.718, 8.686], ["Si", 2.724, 2.329, 8.686], ["Ta", 4.137, 4.777, 8.686], ["Ta", 0.0, 2.388, 8.686], ["Ta", 4.137, 0.0, 8.686], ["Si", 0.758, 1.194, 6.5], ["Si", 0.758, 5.971, 6.5], ["Si", 4.894, 3.582, 6.5], ["Si", 3.379, 5.971, 6.5], ["Si", -0.758, 3.582, 6.5], ["Si", 3.379, 1.194, 6.5], ["Ta", 6.205, 1.194, 6.5], ["Ta", -2.068, 5.971, 6.5], ["Ta", 2.068, 3.582, 6.5], ["Ta", -1.893, 3.519, 24.234], ["Ta", 2.243, 5.908, 24.234], ["Ta", 2.243, 1.131, 24.234], ["Si", -0.48, 1.072, 24.234], ["Si", 3.656, 3.46, 24.234], ["Si", -0.48, 5.849, 24.234], ["Si", -3.306, 5.967, 24.234], ["Si", 4.967, 1.19, 24.234], ["Si", 0.83, 3.578, 24.234], ["Ta", 0.175, 2.325, 26.42], ["Ta", 4.312, 4.714, 26.42], ["Ta", 0.175, 7.102, 26.42], ["Si", -1.136, 4.714, 26.42], ["Si", 3.001, 7.102, 26.42], ["Si", 3.001, 2.325, 26.42], ["Si", 5.622, 2.325, 26.42], ["Si", 1.486, 4.714, 26.42], ["Si", -2.651, 7.102, 26.42], ["Si", -1.897, 5.747, 15.748], ["Si", 5.43, 2.405, 15.284], ["Si", 2.985, 2.38, 15.213], ["Si", -0.136, 2.459, 15.522], ["Ta", 3.921, 4.803, 15.302], ["Ta", 0.375, 7.082, 15.303], ["Si", 0.831, 1.059, 13.047], ["Si", 0.76, 6.065, 12.955], ["Si", 4.91, 3.62, 13.154], ["Si", 3.418, 5.86, 12.97], ["Si", -0.85, 3.721, 12.997], ["Si", 3.343, 1.131, 13.177], ["Ta", 6.191, 1.215, 13.031], ["Ta", -2.077, 5.968, 13.1], ["Ta", 2.088, 3.581, 12.986], ["Si", -2.708, 4.74, 10.872], ["Si", 1.4, 2.341, 10.872], ["Si", 1.414, 7.145, 10.855], ["Si", -1.404, 2.422, 10.87], ["Si", 2.703, 0.036, 10.871], ["Si", 2.724, 4.809, 10.848], ["Ta", -0.003, -0.005, 10.852], ["Ta", 0.001, 4.786, 10.843], ["Ta", 4.132, 2.386, 10.959], ["Ta", -1.755, 3.42, 17.447], ["Ta", 2.172, 5.931, 17.57], ["Ta", 2.216, 1.126, 17.718], ["Si", 0.918, 3.638, 17.832], ["Si", -3.433, 6.016, 17.592], ["Si", -0.466, 5.892, 17.658], ["Si", 7.667, 1.035, 17.798], ["Si", 4.974, 1.159, 17.592], ["Si", 3.538, 3.508, 17.601], ["Ta", 0.169, 2.325, 19.892], ["Ta", 4.309, 4.717, 19.832], ["Ta", 0.16, 7.098, 19.881], ["Si", -1.169, 4.684, 19.834], ["Si", 2.968, 7.054, 19.9], ["Si", 3.009, 2.304, 19.864], ["Si", 5.636, 2.362, 19.797], ["Si", 1.493, 4.763, 19.916], ["Si", -2.643, 7.107, 19.864], ["Ta", -1.89, 5.91, 22.049], ["Ta", 6.383, 1.147, 22.036], ["Ta", 2.241, 3.519, 22.05], ["Si", -0.481, 3.589, 22.056], ["Si", 3.675, 5.954, 22.059], ["Si", 3.668, 1.194, 22.05], ["Si", 4.962, 3.474, 22.039], ["Si", 0.812, 5.861, 22.073], ["Si", 0.829, 1.068, 22.057], ["O", 0.278, 3.583, 14.312], ["O", 2.132, 5.938, 15.559], ["O", 1.455, 1.908, 15.825], ["O", -0.335, 1.205, 14.347]]}, "run_times": ["r²SCAN relaxation of a bulk crystal, in our DFT code (9 atoms): 14 s on 16 vCPUs (AMD EPYC).", "r²SCAN relaxation of the bulk crystals on their common plane lattice, in our DFT code (9 atoms): 40 s on 16 vCPUs (Intel Xeon).", "search for the stack's forms with the learned potentials PET-MAD-XS and PET-MAD, 7 runs (91 to 100 atoms): 1,006 to 2,154 s each on 16 vCPUs (AMD EPYC, Intel Xeon).", "r²SCAN relaxation of the stack, in our DFT code, 12 runs (91 to 100 atoms): 496 to 1,953 s each on 16 vCPUs (Intel Xeon).", "r²SCAN single point of a strained bulk crystal, in our DFT code (9 atoms): 113 s on 16 vCPUs (Intel Xeon).", "r²SCAN single point, in our DFT code, 3 runs (36 to 91 atoms): 3,974 to 7,663 s each on 16 vCPUs (Intel Xeon).", "search for the weakest cut with the learned potentials PET-MAD-XS and PET-MAD, 2 runs (91 atoms): 209 to 601 s each on 16 vCPUs (Intel Xeon).", "r²SCAN relaxation of one of the parted halves, in our DFT code, 12 runs (36 to 55 atoms): 75 to 248 s each on 16 vCPUs (AMD EPYC, Intel Xeon, Intel Xeon 6975P-C).", "PBEsol relaxation of a bulk crystal, in our DFT code (9 atoms): 29 s on 16 vCPUs (AMD EPYC).", "PBEsol single point, in our DFT code, 3 runs (36 to 91 atoms): 317 to 1,096 s each on 16 vCPUs (AMD EPYC, Intel Xeon).", "RPBE relaxation of a bulk crystal, in our DFT code (9 atoms): 37 s on 16 vCPUs (Intel Xeon).", "RPBE single point, in our DFT code, 3 runs (36 to 91 atoms): 888 to 3,077 s each on 16 vCPUs (Intel Xeon).", "r²SCAN transmission in our DFT code (253 atoms): 149 s on one H100.", "PBEsol transmission in our DFT code (253 atoms): 131 s on one H100.", "LAK transmission in our DFT code (253 atoms): 166 s on one H100.", "transmission in our DFT code, with no result as it ran out of memory: 110 s on one H100.", "PBEsol+SOC transmission in our DFT code, in which at least one calculation stopped for want of memory: 4 s on 32 vCPUs (AMD EPYC).", "PBEsol+SOC transmission in our DFT code (253 atoms): 870 s on one H100."]}